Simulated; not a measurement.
{"formula": "Hf2Co7", "space_group": "Fmmm", "property": "relaxed structure and formation energy", "method": {"name": "r²SCAN", "program": "dft", "known_error": "On magnetic metals in our tests, it missed measured formation enthalpies by 0.08 eV per atom and volumes by 2% on average. Its competing phases and elements may have used any of our builds. Put on one zero, their energies agreed within 0.13 meV per atom in nine of ten, but about one magnetic run in fifty ended in another state."}, "notes": ["A learned potential took the relaxation's first steps, and DFT finished it. No distortion of lower symmetry was looked for, except any that an order of spins or orbitals brings, so the crystal may be unstable against one.", "The values with spin–orbit coupling rest on a further run, with no atom moved and the spins started along c. All the others leave it out.", "The hull is built from a list of measured and predicted phases of these elements, in the same method. Most of those were relaxed by a learned potential and then loosely by DFT, which in a few left the potential's cell as it was.", "In our tests the cohesive energies of 22 transition metals missed by 0.4 eV per atom on average, and a compound carries its elements' errors in proportion.", "The states at the Fermi level are averaged over about 0.1 eV.", "A label such as Co1 counts that element's sites, in the structure's order.", "The formation energy is relative to hcp Hf and ferromagnetic fcc Co (lower in r²SCAN than its usual form).", "r²SCAN puts the magnetic metals Cr, Fe and Co too low in energy beside many of their compounds, so one that has been made can seem unstable, most of all where that element is among its competing phases. In our tests, the formation energies of CoSb, Co₂P, Zr₂Co, HfCo₂, FeGe, FeSi and Cr₃Si lay about 0.1 to 0.2 eV per atom above measured ones, but those of Pt's alloys with Cr or Fe (CrPt₃, FePt, FePt₃ and Fe₃Pt) lay about as far below.", "r²SCAN can give a metal moments that are too large, or that the real one lacks, and can choose the wrong order."], "values": {"formation_energy_eV_per_atom": -0.199, "energy_above_hull_meV_per_atom": 23, "cohesive_energy_eV_per_atom": 5.29, "band_gap_eV": 0.0, "states_at_fermi_level_per_eV_per_atom": 0.93, "unenhanced_sommerfeld_coefficient_mJ_per_K2_per_mol_of_atoms": 2.18, "density_g_per_cm3": 11.05, "volume_Å3_per_atom": 12.85, "magnetic_order": "ferromagnetic", "kind_of_order_is_decided_in_this_method": true, "net_moment_μB_per_formula_unit": 9.77, "formation_energy_with_spin_orbit_eV_per_atom": -0.203, "band_gap_with_spin_orbit_eV": 0.0, "states_at_fermi_level_with_spin_orbit_per_eV_per_atom": 0.92, "dimensions_of_bonding": 3, "is_polar": false, "nearest_neighbours_Å": {"Co–Co": 2.27, "Hf–Co": 2.69}, "neighbours": {"Hf": "14 Co at 2.69 to 2.91 Å and 1 Hf at 3.28 Å", "Co1": "8 Co (4 at 2.41 and 4 at 2.51 Å) and 4 Hf at 2.80 Å [icosahedron]", "Co2": "8 Co (2 at 2.27, 2 at 2.41 and 4 at 2.47 Å) and 4 Hf at 2.91 Å [icosahedron]", "Co3": "9 Co at 2.33 to 2.93 Å and 4 Hf (1 at 2.69, 2 at 2.71 and 1 at 2.86 Å)"}, "lowest_mixture_of_other_formulas": [{"formula": "Hf6Co23", "space_group": "Fm-3m", "share_of_atoms": 0.948, "formation_energy_eV_per_atom": -0.211, "structure_is_from": "the Materials Project"}, {"formula": "HfCo", "space_group": "Pm-3m", "share_of_atoms": 0.052, "formation_energy_eV_per_atom": -0.412, "structure_is_from": "the Materials Project"}], "energy_above_that_mixture_meV_per_atom": 23}, "structure": {"cell": {"a": 4.545, "b": 8.483, "c": 12.003}, "sites": [["Hf", "8i", 0, 0, 0.3632], ["Co", "4a", 0, 0, 0], ["Co", "8e", 0.25, 0.25, 0], ["Co", "16m", 0, 0.1667, 0.173]], "relaxed_in": "r²SCAN", "before_relaxation": {"source": "a calculated one from the Materials Project", "space_group": "C2/m", "cell": {"a": 4.669, "b": 8.235, "c": 6.263, "beta": 106.04}, "sites": [["Hf", "4i", 0.3996, 0, 0.7319], ["Co", "2a", 0, 0, 0], ["Co", "4e", 0.25, 0.25, 0], ["Co", "8j", 0.1231, 0.168, 0.3451]]}}, "notes_on_the_results": {"notes": ["The crystal's relaxation began in space group C2/m with 9 atoms in the primitive cell, and ended within 0.03 Å of the higher symmetry of space group Fmmm.", "No other structure of this formula was found to lie lower."]}, "run_times": {"relaxation_and_ground_state": ["The learned potential PET-OMat, first guess at the structure, which DFT may not use (9 atoms): 8 s on 4 vCPUs (Intel Xeon).", "r²SCAN single point, 2 runs (9 atoms): 18 s (486 k-points, light settings) and 37 s (80 k-points, spin-polarised) on 4 vCPUs.", "r²SCAN single point, 16 runs (spin-polarised, light settings): from 13 s to 2.0 min (both of those: 9 atoms, 486 k-points) on 16 vCPUs, summing to 8.9 min.", "r²SCAN relaxation, 8 runs (spin-polarised): from 31 s (9 atoms, 324 k-points, 6 steps) to 2.0 min (9 atoms, 384 k-points, 10 steps) on 16 vCPUs, summing to 8.0 min.", "r²SCAN single point with band energies, 2 runs (9 atoms, 756 k-points, spin-polarised): 40 s (bands at 255 k-points) and 1.9 min (bands at 254 k-points) on 16 vCPUs.", "r²SCAN single point with density of states (9 atoms, 180 k-points, 1,440-point k-mesh for the density of states, spin-polarised): 19 s on 16 vCPUs (AMD EPYC).", "r²SCAN+SOC single point with density of states (9 atoms, 180 k-points, 1,440-point k-mesh for the density of states): 81 s on 16 vCPUs (AMD EPYC).", "Together these used 5.7 vCPU-hours."]}}